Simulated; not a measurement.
{"property": "binding of a point defect to a dislocation", "host": "AlAs", "host_structure": "zinc-blende", "dislocation": "90° Shockley partial", "burgers_vector": "1/6⟨112⟩, 2.32 Å long", "line": "⟨110⟩", "glide_plane": "{111}", "core": "Al core", "form": "glide set, with the double-period reconstruction", "defect": "Se in place of As", "series": ["Substitutes for As, and its vacancy, at the 90° Shockley partial (Al core; double period) in AlAs, by defect", "Se in place of As at the dislocations of AlAs, by dislocation"], "definition": "The defect's energy in the perfect crystal less that at its best place found at the core, each over the same cell without it, so that a positive value means attraction. The defect is defined by the atoms added and removed, and may take any shape. The main value has the Fermi level at the middle of each method's own gap, and on each side the charge that HSE06 makes stable there, among those found. The cores' own bands keep their filling.", "cell": "A periodic cell of 576 atoms, 16.1 Å long along the line, has two straight dislocations of opposite sign, joined by a ribbon of intrinsic stacking fault. Each lies 20 Å from the nearest other, and the cell was strained to cancel its mean stress, except along the line. The two cores are chemically unlike, and can carry opposite charges, which shifts each one's electrostatic potential. One dislocation takes the defect.", "method": "Plane-wave PAW DFT in our DFT code, at 0 K, with no vibrations or spin–orbit coupling. Every run has a cutoff of 330 eV (the middle of its fade, and below the program's default for many elements), with our DFT code's larger frozen core for As, and Gaussian smearing of 0.01 eV. r²SCAN relaxed the structures, at its own lattice. The values in HSE06 and a dielectric-dependent r²SCAN hybrid (12.1% exact exchange, which is 1/ε∞ in r²SCAN) are single points on those. Each supercell's energy follows our DFT code's search for lower electronic states, magnetic ones included. The reference is a perfect supercell of 576 atoms with the same length along the line. Forces are under 0.02 eV/Å, at the k-point (¼, ¼, ¼). Charged cells have Kumagai and Oba's correction, with r²SCAN's static permittivity (a mean of 10.3), and the two cells are aligned by the potential at the atoms farthest from the cores. A charge counts only where our own test finds its carriers bound to the defect, and not spread through the cell or along a core. A carrier that only a hybrid's own relaxation would trap is missed.", "search": "At the core the learned potential PET-MAD made 64 relaxations, from unlike sites and from random leaps. At each charge of the main search another learned potential relaxed 44 starts. DFT relaxed 27 structures: the lowest of those and some sites picked for their strain or bonding, and at other charges its own lowest and some with a bond opened. The perfect crystal was searched likewise, with 5 in DFT.", "known_errors": "This kind of calculation missed its small check against measurements. In Si, r²SCAN binds neutral O 44% and neutral B 90% more strongly than measured, and neutral Au 53% more weakly, though measurements average over sites. A weaker check of sites, mostly against images of nitride alloys, passed with 9 of 10: in eight cases in GaN, AlN and diamond (four from one experiment) r²SCAN puts the solute on the observed side of the core, as its size alone would, and in GaN it picks the dislocation that gathers more Al, but not the one that gathers more Mg. Binding energies in other hosts, and the charge levels, are unchecked. In 15 repeats, a cell with 1.8 times the atoms changed r²SCAN's binding by 0.025 eV (3%) on average, and by up to 0.08 eV (20%) for a charged dopant in GaAs. In 5, a longer line changed it by 0.016 eV (1%) on average. In 29 random cases, two searches from different seeds, one twice as wide and neither with exchanges of atoms, gave main values within 0.05 eV in 25. For a vacancy and an interstitial in SiC they differed by 0.6 and 0.7 eV (19 and 66%). In 6 cases the energy at some charge differed by over 0.1 eV, so the other charges and the levels are less sure. On 67 bindings in 14 semiconductors, r²SCAN in VASP differed by 0.024 eV (2%) on average, and at most by 0.18 eV (43%), for Cu in InP. That leaves out five in which VASP ended in another spin state, and those in which it gave no value. In 58 tests of r²SCAN, PBEsol and RPBE on small cells, these settings gave forces within 0.5% of those at 600 eV with the default cores.", "doubts": ["A charged defect's binding here includes the electrostatic potential of a charged line, which depends on the distance to the other core, and in a real crystal on its screening."], "charge": {"at_the_core": 1, "in_the_perfect_crystal": 1}, "binding_energy_eV": {"r²SCAN": 0.6, "HSE06": 0.6, "dielectric-dependent r²SCAN hybrid": 0.62}, "agreement": "All find attraction. They span 0.02 eV, or 3% of their mean size.", "by_charge": {"+3": {"r²SCAN at the core": "4 Al at 2.48–2.54 Å, 0.0 μB, but not stable while the clean core is neutral, so the core itself may hold these carriers", "r²SCAN in the perfect crystal": "not calculated"}, "+2": {"r²SCAN at the core": "4 Al at 2.49–2.68 Å, 1.0 μB, but not stable while the clean core is neutral, so the core itself may hold these carriers", "r²SCAN in the perfect crystal": "not calculated"}, "+1": {"r²SCAN at the core": "4 Al at 2.50–2.68 Å, 0.0 μB", "r²SCAN in the perfect crystal": "4 Al at 2.56 Å, 0.0 μB", "binding_eV": {"r²SCAN": 0.6, "HSE06": 0.6}}, "0": {"r²SCAN at the core": "changes the other dislocation's bonds, probably by passing carriers to it", "r²SCAN in the perfect crystal": "leaves electrons in a band"}, "−1": {"r²SCAN at the core": "changes the other dislocation's bonds, probably by passing carriers to it", "r²SCAN in the perfect crystal": "3 Al at 2.47 Å, 0.0 μB, and metastable, as freeing carriers to a band gains 0.50 eV"}}, "charge_levels": {"about": "Transitions between the charges that count, in eV above the perfect crystal's valence edge, so with no shallow, hydrogen-like ones. HSE06 has only the charges that r²SCAN makes stable, or nearly so, in or near its gap, at the core or in the crystal. The core's are given only within the window in which the clean core stays neutral, as judged by the clean array's bands and by opening a bond to trap two carriers. Here it's narrowed by a deeper trap, which separate runs found by relaxing a guest's charged form without the guest.", "r²SCAN": {"crystal's_gap": 1.81, "in_the_perfect_crystal": "none found", "window": [0.81, 1.29], "at_the_core": "none found", "binding_eV_with_the_Fermi_level_at_the_window's_ends": [0.6, 0.6]}, "HSE06": {"crystal's_gap": 2.09, "in_the_perfect_crystal": "none found", "window": [0.97, 1.68], "at_the_core": "none found", "binding_eV_with_the_Fermi_level_at_the_window's_ends": [0.6, 0.6]}}, "by_place": {"about": "r²SCAN's binding at each unlike place that it relaxed, with the charge +1 there and in the perfect crystal.", "columns": ["x from the core's middle (Å)", "y", "the clean site's volume (% over the crystal's)", "nearest atoms", "binding (eV)"], "rows": [[0.7, -0.4, 1.4, "4 Al at 2.50–2.68 Å", 0.6], [-0.9, -0.4, 2.1, "4 Al at 2.52–2.66 Å", 0.58], [4.2, -0.4, -3.1, "4 Al at 2.50–2.57 Å", 0.52], [3.3, 3.1, -3.3, "4 Al at 2.47–2.55 Å", 0.52], [1.1, -3.6, 4.6, "4 Al at 2.54–2.73 Å", 0.16], [-2.5, -3.5, 8.1, "4 Al at 2.57–2.89 Å", 0.11], [-10.6, -10.2, 0.1, "4 Al at 2.55–2.56 Å", -0.02, "between the dislocations"]]}, "structures_in_r²SCAN": {"about": "Of the main states. Atoms are given in Å from the guest, with z along the line, and at the core y normal to {111}. The crystal's nearest neighbours are 2.46 Å apart. A Löwdin charge depends on its basis, and suits only a comparison of the two places.", "clean_core": {"period_ang": 8.03, "in_8.03_ang_of_line": {"rings_of_3_4_5_or_7_atoms": {"5": 4, "7": 8}, "atoms_without_their_four_usual_neighbours": {"Al bonded to 1 Al and 3 As": 4}}, "shortest_and_longest_bonds_ang": {"Al–As": [2.4, 2.6], "Al–Al": [2.57, 2.58]}, "least_and_greatest_bond_angle_deg": [92, 136]}, "at_the_core": {"ang_from_the_core's_middle": 0.8, "side": "level with its middle", "clean_site's_Voronoi_volume_percent_over_the_crystal's": 1.4, "clean_site's_neighbours": {"Al": 4}, "electron's_potential_energy_at_the_clean_site_over_the_far_atoms'_eV": 0.53, "nearest_atoms": "4 Al at 2.50–2.68 Å", "ang_off_its_site": 0.03, "host_atoms_that_moved_over_0.3_bonds": 0, "Lowdin_charge_e": -0.16, "moment_added_to_the_cell_muB": 0.0, "charge_correction_eV": 0.07, "atoms": ["Se 0.00 0.00 0.00", "Al -1.50 0.99 1.73", "Al 2.35 0.83 0.36", "Al -0.65 -2.46 0.25", "Al -0.15 1.05 -2.46", "As 0.43 -3.17 -1.83", "As 3.44 -0.05 -1.62", "As -0.85 3.31 -1.76", "Al -3.79 0.98 0.56", "As 0.43 -3.18 2.34", "As 3.16 0.03 2.50", "As -0.83 3.31 2.25", "As 2.50 3.28 0.28", "Al 2.90 -2.45 -1.70", "Al 2.21 1.00 -3.46", "As -1.60 -0.03 4.01", "As -1.63 -0.03 -4.04", "As -3.13 -3.10 0.35"]}, "in_the_perfect_crystal": {"nearest_atoms": "4 Al at 2.56 Å", "ang_off_its_site": 0.0, "host_atoms_that_moved_over_0.3_bonds": 0, "Lowdin_charge_e": -0.15, "moment_added_to_the_cell_muB": 0.0, "charge_correction_eV": 0.08, "atoms": ["Se 0.00 0.00 0.00", "Al 2.41 0.85 0.00", "Al -1.20 0.85 2.09", "Al -1.21 0.85 -2.09", "Al 0.00 -2.56 0.00", "As -1.15 3.29 -2.00", "As -3.48 -0.01 2.00", "As -1.15 3.29 2.00", "As -3.48 -0.01 -2.00", "As 3.47 -0.01 2.02", "As 3.47 -0.01 -2.02", "As 1.16 -3.27 -2.02", "As 2.31 3.29 0.00", "As -2.33 -3.27 0.00", "As 1.17 -3.27 2.02", "As 0.01 -0.01 -4.02", "As 0.01 -0.01 4.02"]}}, "run_times": ["r²SCAN relaxation of the host alone in the dipole's cell, with a search for lower electronic states, in our DFT code (576 atoms): 30 s on one H100.", "a search of a defect's sites and shapes, with the learned potential PET-MAD, 2 runs (576 atoms): 167 to 214 s each on 16 vCPUs (AMD EPYC).", "r²SCAN relaxation of the defect in the dipole's cell, with a search for lower electronic states, in our DFT code, 27 runs (576 atoms): 31 to 87 s each on one H100.", "relaxations with a learned potential, and not DFT, 8 runs (576 atoms): 2 to 8 s each on one shared H100.", "r²SCAN relaxation of the host after the guest has left, in the dipole's cell, with a search for lower electronic states, in our DFT code (576 atoms): 53 s on one H100.", "HSE06 single point of the defect in the dipole's cell, with a search for lower electronic states, in our DFT code, 3 runs (576 atoms): 56 to 61 s each on one H100.", "HSE06 single point of the host alone in the dipole's cell, with a search for lower electronic states, in our DFT code (576 atoms): 49 s on one H100.", "r²SCAN relaxation of carriers that the clean core traps, in the dipole's cell, with a search for lower electronic states, in our DFT code, 2 runs (576 atoms): 29 to 52 s each on one H100.", "HSE06 single point of carriers that the clean core traps, in the dipole's cell, with a search for lower electronic states, in our DFT code (576 atoms): 49 s on one H100.", "dielectric-dependent r²SCAN hybrid single point of the defect in the dipole's cell, with a search for lower electronic states, in our DFT code (576 atoms): 76 s on one H100.", "dielectric-dependent r²SCAN hybrid single point of the host alone in the dipole's cell, with a search for lower electronic states, in our DFT code (576 atoms): 77 s on one H100.", "r²SCAN relaxation of the host alone in the perfect supercell, with a search for lower electronic states, in our DFT code (576 atoms): 24 s on one H100.", "r²SCAN relaxation of the defect in the perfect supercell, with a search for lower electronic states, in our DFT code, 5 runs (576 atoms): 31 to 80 s each on one H100.", "HSE06 single point of the defect in the perfect supercell, with a search for lower electronic states, in our DFT code, 2 runs (576 atoms): 56 to 58 s each on one H100.", "HSE06 single point of the host alone in the perfect supercell, with a search for lower electronic states, in our DFT code (576 atoms): 50 s on one H100.", "dielectric-dependent r²SCAN hybrid single point of the defect in the perfect supercell, with a search for lower electronic states, in our DFT code (576 atoms): 74 s on one H100.", "dielectric-dependent r²SCAN hybrid single point of the host alone in the perfect supercell, with a search for lower electronic states, in our DFT code (576 atoms): 72 s on one H100."]}